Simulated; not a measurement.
{"formula": "Al2CrF9", "space_group": "P-3m1", "property": "refractive index and optical absorption", "method": {"name": "r²SCAN+U by independent particles, moved to HSE06's gap, without excitons, local fields, phonons or spin–orbit coupling", "program": "dft", "known_error": "We have no test on magnets, and in our tests on 54 other crystals with direct gaps over 1.2 eV, it missed the refractive index measured below the gap by 3% on average."}, "notes": ["In a magnet one shift for all transitions is crude, and those within an ion's own shell, which colour many such crystals, are missing.", "The onsets share the error of HSE06's gap. In our tests on 44 magnetic insulators of 3d metals, HSE06 missed the measured gap, mostly an edge of absorption, by 0.7 eV on average, and was usually too wide.", "The remaining notes are on the crystal's structure and ground state.", "In our tests on five chlorides and bromides, the gap in r²SCAN with a U was up to 1.5 eV too narrow. We have tested no fluoride, whose gap may be several eV too narrow.", "r²SCAN+U can choose the wrong magnetic order, or give one to a crystal that really has none."], "caution": "Some of these results are doubtful; see the notes after them.", "values": {"refractive_index_at_long_wavelengths": 1.4, "electronic_permittivity": 1.95, "refractive_index_at_589_nm": 1.4, "refractive_index_at_589_nm_by_polarisation": {"across c": 1.4, "along c": 1.41}, "birefringence_at_long_wavelengths": 0.003, "birefringence_at_589_nm": 0.003, "abbe_number": 93, "onset_of_direct_absorption_at_1_per_μm_eV": 6.92, "onset_above_band_gap_eV": 1.16, "onset_of_direct_absorption_at_10_per_μm_eV": 8.42, "direct_absorption_at_589_nm_per_μm": 0, "efficiency_of_an_ideal_solar_cell_0.5_μm_thick_by_direct_absorption_percent": 0.0}, "structure": {"cell": {"a": 5.18, "c": 6.367}, "sites": [["Al", "2d", "1/3", "2/3", 0.3407], ["Cr", "1a", 0, 0, 0], ["F", "3f", 0.5, 0, 0.5], ["F", "6i", 0.1711, 0.8289, 0.1753]], "relaxed_in": "r²SCAN+U (U = 1 eV on Cr)", "starting_structure": "a calculated one, made by putting other elements into a structure from the Materials Project or the Crystallography Open Database and relaxing it with the learned potential PET-OMat"}, "ground_state": {"method": "r²SCAN+U", "program": "dft", "energy_above_hull_meV_per_atom": 25, "magnetic_order": "antiferromagnetic"}, "notes_on_the_results": {"notes": ["Every transition is moved up by 1.79 eV, which makes the least direct gap 5.77 eV, as in HSE06. That is also its band gap.", "The transition across r²SCAN+U's least direct gap is forbidden or nearly so: its Kane energy 2|p|²/m is under 0.01 eV. No transition at that point up to 3.0 eV higher has a mean Kane energy of 1 eV.", "Direct absorption that is under 1 per μm, but can still matter in a thick piece, begins at the least direct gap of 5.77 eV.", "Some polarisation reaches 1 per μm at 6.01 eV, but from 6.13 to 6.91 eV none does, and only at 8.06 eV do they all. By axis, it is first reached at 6.92 eV across c and 8.00 eV along c. In between, the strongest absorption falls back to 0.00 per μm, at 6.49 eV.", "Up to 13 eV, the mean ε₂, smoothed, has peaks of 1.1 at 9.4 eV, 0.84 at 9.9 eV, 1.5 at 10.5 eV and 1.5 at 11.9 eV.", "A weaker band lies below the main absorption, and the onset at 1 per μm may be either's."]}, "run_times": {"this_property": ["HSE06 single point with band energies (24 atoms, 18 k-points, bands at 6 k-points, spin-polarised): 33 s on 16 vCPUs (Intel Xeon 6975P-C).", "r²SCAN+U single point with independent-particle optics, 2 runs (24 atoms, 144 k-points, spin-polarised): 36 s (1 k-point for the optics, 50 empty bands) and 16 min (77 empty bands) on 16 vCPUs.", "Together these used 4.6 vCPU-hours."]}}